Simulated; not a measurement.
{"formula": "CdIn2F4", "space_group": "I4/mmm", "property": "band gap", "method": {"name": "HSE06, without phonons or spin–orbit coupling, but for the values that name the coupling", "program": "dft", "known_error": "In our tests on 31 oxides and halides of Zn, Cd, Ga, In, Ge, Sn or Sb, HSE06's gap was nearly always narrower than the measured one, by 0.55 eV on average."}, "notes": ["HSE06's band edges were sought on its k-mesh, at points where the ground state's bands lie at or near their edges, and where its own levels pointed to a narrower gap. So a place that symmetry doesn't fix is usually taken from those bands, and is only rough.", "Coordinates of k are in the reciprocal axes of the conventional cell."], "structure": {"cell": {"a": 3.84, "c": 15.368}, "sites": [["Cd", "2a", 0, 0, 0], ["In", "4e", 0, 0, 0.3202], ["F", "8g", 0, 0.5, 0.0873]], "relaxed_in": "r²SCAN+rVV10", "starting_structure": "a calculated one from the Alexandria database"}, "values": {"band_gap_eV": 1.16, "gap_type": "indirect", "valence_top_at": "near k = (0.13, 0.13, 0)", "conduction_bottom_at": "zone-boundary point k = (0.5, 0.5, 0)", "least_direct_gap_eV": 1.97, "least_direct_gap_at": "Γ", "band_gap_with_spin_orbit_eV": 1.15}, "ground_state": {"method": "r²SCAN+rVV10", "program": "dft", "energy_above_hull_meV_per_atom": 0, "band_gap_eV": 0.9, "magnetic_order": "none"}, "notes_on_the_results": {"notes": ["The gap with spin–orbit coupling is HSE06's, less the 0.01 eV that the coupling takes from the gap in r²SCAN on this structure."]}, "run_times": {"this_property": ["HSE06 single point with band energies (7 atoms, 147 k-points, bands at 5 k-points): 10 s on 16 vCPUs (AMD EPYC 9R45).", "r²SCAN single point, 2 runs (7 atoms): 8 s (72 k-points) and 13 s (400 k-points) on 4 vCPUs (Intel Xeon).", "r²SCAN single point with band energies, 2 runs (7 atoms, 243 k-points): 12 s (bands at 31 k-points) and 20 s (bands at 128 k-points) on 4 vCPUs (Intel Xeon).", "r²SCAN+SOC single point with band energies (7 atoms, 147 k-points, with a search for the band edges over many further k-points): 6 s on 16 vCPUs (AMD EPYC).", "Together these used 7.8 vCPU-minutes.", "Of these, the runs added for a study of the band edges with spin–orbit coupling (methods run: r²SCAN, r²SCAN+SOC) used 5.1 vCPU-minutes.", "A calculation may also rest on runs that weren't added for it."]}}